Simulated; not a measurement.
{"material": "amorphous Hf₇₇Ta₁₇Al₆ oxide", "nominal_atomic_percent": {"Al": 1.96, "Hf": 25.2, "O": 67.27, "Ta": 5.56}, "how_its_cells_were_made": "The learned potential PET-MAD-S 1.6 cooled 6 melts of about 102 atoms (starting temperature 4200 to 4500 K) at 93 to 99 K/ps, with its pressure corrected to DFT's, to 45% of their starting temperature, and then to 300 K in a few ps. VASP, in r²SCAN+rVV10 without spin, then relaxed each glass's atoms and volume at 0 K. Springs kept the hot anions from pairing. So fast a quench leaves more disorder than a real glass has, and the composition may really crystallise or unmix.", "cell": "Number 5 of 6. One cell's values scatter about the glass's.", "atoms_in_the_cell": {"Al": 1, "Hf": 26, "O": 66, "Ta": 5}, "structure": {"method": "A learned potential's quench, last relaxed in r²SCAN+rVV10 by our DFT code.", "cubic_cell_side_angstrom": 10.722, "positions_angstrom": {"Al": [[8.82, 2.6, 1.53]], "Hf": [[7.79, 3.95, 7.04], [0.16, 4.31, 3.16], [3.26, 4.96, 7.35], [5.38, 2.12, 1.82], [3.84, 4.34, 4.16], [3.9, 7.36, 10.3], [8.68, 6.32, 9.21], [6.98, 1.2, 6.0], [4.41, 0.32, 4.35], [4.57, 9.87, 7.97], [8.3, 10.54, 3.22], [5.82, 9.8, 0.39], [1.28, 7.18, 3.15], [0.04, 3.42, 10.01], [3.45, 7.69, 5.5], [8.81, 8.5, 6.02], [7.26, 4.38, 3.68], [7.06, 1.7, 9.7], [0.78, 6.52, 0.05], [1.8, 2.0, 2.03], [2.9, 9.55, 1.8], [0.11, 5.24, 6.34], [2.42, 2.04, 6.97], [9.82, 0.35, 7.92], [1.31, 10.19, 4.71], [0.98, 8.09, 7.75]], "O": [[5.43, 4.66, 3.1], [6.7, 2.44, 7.83], [9.16, 0.92, 1.91], [2.84, 0.59, 5.64], [0.64, 9.9, 8.98], [2.21, 7.65, 1.19], [6.85, 3.24, 5.38], [7.68, 7.66, 7.61], [0.61, 1.16, 6.32], [5.63, 0.23, 9.34], [3.19, 9.75, 10.29], [2.11, 7.29, 9.37], [2.12, 3.67, 3.48], [4.62, 2.22, 3.76], [2.5, 0.52, 3.24], [1.21, 9.17, 2.94], [9.74, 3.87, 5.2], [5.2, 0.33, 6.4], [2.96, 6.34, 3.96], [5.27, 8.27, 6.53], [8.95, 2.03, 6.86], [0.12, 2.99, 1.24], [0.37, 1.7, 8.88], [1.9, 6.34, 6.81], [7.42, 9.24, 1.7], [8.1, 10.31, 6.52], [5.35, 2.92, 10.56], [7.13, 2.84, 2.31], [4.51, 5.82, 5.89], [3.61, 3.42, 5.99], [0.2, 5.92, 4.37], [3.52, 3.35, 8.56], [2.89, 8.85, 7.27], [9.53, 4.71, 7.89], [9.02, 4.11, 2.56], [4.53, 6.19, 8.37], [8.67, 2.82, 10.46], [10.44, 9.46, 6.76], [6.43, 0.1, 4.14], [2.11, 2.24, 10.53], [3.74, 9.1, 4.05], [1.46, 0.18, 0.99], [4.07, 5.47, 0.18], [3.07, 0.7, 8.34], [7.6, 6.27, 3.05], [8.41, 0.32, 9.21], [8.63, 8.56, 3.99], [7.0, 5.28, 8.42], [1.47, 8.25, 5.22], [7.17, 5.67, 5.87], [6.71, 0.88, 0.82], [1.02, 5.54, 1.89], [4.56, 0.16, 1.8], [8.3, 1.57, 4.39], [10.16, 7.47, 1.71], [4.64, 8.37, 1.21], [1.36, 3.84, 7.09], [3.51, 3.04, 1.57], [10.33, 7.47, 9.27], [10.09, 7.05, 6.72], [7.81, 7.0, 0.18], [5.35, 8.48, 9.38], [10.11, 10.68, 4.41], [9.87, 5.23, 10.44], [1.64, 4.72, 10.04], [0.31, 2.21, 3.57]], "Ta": [[1.84, 0.35, 9.83], [8.31, 7.53, 1.93], [3.59, 3.73, 10.45], [6.08, 6.61, 7.17], [10.0, 1.88, 5.1]]}}, "density": {"method": "The volume that VASP's r²SCAN+rVV10 gave after the learned potential's quench.", "known_error": "It was 4% from the measured density (root mean square) in 45 oxide glasses and dense films.", "g_per_cm3": 8.93}, "thermal_conductivity": {"method": "Calculated by the harmonic theory of Allen and Feldman, in r²SCAN+rVV10 without spin, by our plane-wave PAW DFT code. That relaxed the cell's atoms again at its volume, to 0.003 eV/Å, and found its force constants by perturbation theory, at 500 eV and Γ. They were interpolated to 4×4×4 wavevectors, with the long-ranged forces of the Born charges. A mode's diffusivity sums its couplings to the others by the heat flux, and we gave that sum's delta function a Gaussian's standard deviation of 1.2 meV, which is four spacings of the lower half of the modes. The modes have Bose–Einstein statistics, and the structure is frozen at every temperature. Anharmonicity, the long free paths of sound waves, any electrons' heat and a film's interfaces are left out.", "known_error": "It usually reads low, and it failed its check on films. For about 55 bulk oxide glasses at room temperature, it gave a median 0.8 of the measured value, and 0.65 to 1.1 for eight in ten. About a quarter of those were measured as diffusivities, which we multiplied by our own heat capacities. For 19 oxide and nitride films the median was 0.8 too, but that range was 0.5 to 1.6, and it predicted the changes between one laboratory's films no better than assuming none. In–Zn and In–Ga–Zn oxides read 0.45 to 0.75, and no oxide of Hf or Zr could be checked. Other temperatures are nearly unchecked, and the cold values can be much lower still, as Si₃N₄'s was at 100 K.", "at_300_k_w_per_m_k": 0.821, "along_x_y_and_z_at_300_k_w_per_m_k": [0.813, 0.899, 0.752], "by_temperature_w_per_m_k": {"100 K": 0.393, "150 K": 0.546, "200 K": 0.666, "250 K": 0.756, "300 K": 0.821, "400 K": 0.905, "500 K": 0.953, "600 K": 0.981}}, "dielectric_response": {"method": "Perturbation theory in r²SCAN+rVV10 by our DFT code, on a shifted 2×2×2 mesh, with the ions' part from the harmonic modes at Γ. One soft mode can dominate that part in a cell.", "known_error": "These weren't themselves checked against measurements. In 356 oxide cells both constants were a median 2% above those of a method in VASP, whose static constant erred by about 25% against measured oxides. That one was 1.6 to 1.8 times too high for five of nine films with much La or Zr, and only 0.4 to 0.6 of the four highest measured constants, those of Nb₂O₅, SrTa₂O₆, LaLuO₃ and a bismuth borate.", "electronic_dielectric_constant": 4.29, "static_dielectric_constant": 18.3, "mean_born_charges_e": {"Al": 3.15, "Hf": 4.98, "O": -2.44, "Ta": 5.73}}, "run_times": ["r²SCAN+rVV10 relaxation, perturbation theory with a field and Allen–Feldman sums in our DFT code (98 atoms): 781 s on 16 vCPUs (AMD EPYC)."]}